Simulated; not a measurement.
{"material": "amorphous SiO₂/largely crystalline HfO₂ with an oxide layer of 75% La and 25% Lu", "family": "dipole layers between amorphous silica and largely crystalline hafnia", "design": {"dopant": "Lu", "codopant": "La", "share": 75}, "added_cations_1e14_per_cm2": {"La": 5.44, "Lu": 1.81}, "method": "Learned potentials made this structure. NEP89 quenched the two films, and PET-MAD relaxed them, and then, with every mass set to 25 u, melted the middle of the stack at 5000 K, held it at 3200 K for 4.5 ps, cooled it to 1400 K in 9 ps and then to 100 K, and relaxed it. r²SCAN at 500 eV (PAW, Γ point, dipole correction) then relaxed it for up to 12 steps, towards 0.12 eV/Å. Atoms tagged 0 stayed where the potentials put them, and those tagged 2 moved as one body. The undoped stacks' and crystalline oxides' values were calculated beforehand in the DFT code, with the same PAW files. A threshold shift is the vacuum step of a blank, which is the same stack with a layer of HfO₂, less this stack's.", "check_against_measurements": "This method missed its check: for six elements, differences between mean shifts were 0.32 V off, where 0.25 was allowed and predicting no change gives 0.44. That supports a large change's direction, and not its size. The other quantities are unchecked. No measured shift was compared for Lu.", "limits": "There is no silicon channel, gate metal or fixed charge, and the layer was put at the interface by hand. The potentials have no explicit long-range electrostatics. PET-MAD's energies favour large dipoles more than r²SCAN's do, so it probably exaggerates differences between layers. The slab's free faces can set its gap. The melt's height is fixed by an assumed volume for each oxide, which the added thickness mostly repeats.", "note": "This is one small glass. Its step scatters from glass to glass by 0.6 to 1.2 V, depending on the layer, so only the mean of many is a prediction. A state's shares are as the DFT code divides it among the atoms, and another division would give other shares.", "zero_of_the_shifts": "The blank only adds HfO₂ to HfO₂, which should shift nothing, yet its vacuum step lies 0.26 ± 0.05 V from that of the stack with no layer, for an unknown cause. So the zero of these shifts is unsure by about that much, and those from the blank were mostly more negative than the measured ones.", "threshold_shift_of_all_cells_V": {"mean": -0.518, "standard_error": 0.065, "cells": 128, "mean_from_the_stack_with_no_layer": -0.254}, "r2SCAN": {"vacuum_step_hafnia_less_silica_eV": -0.884, "slab_gap_eV": 3.936, "highest_filled_state_shares": {"O": 0.92, "Si": 0.0, "Hf": 0.02, "La": 0.04, "Lu": 0.01}, "lowest_empty_state_shares": {"O": 0.41, "Si": 0.0, "Hf": 0.59, "La": 0.0, "Lu": 0.0}, "threshold_shift_V": -0.636, "largest_force_left_eV_per_angstrom": 0.072, "dopants": {"La": {"effective_coordination_number": 5.7, "oxygen_bond_angstrom": 2.449, "share_of_its_oxygens_on_Si": 0.17, "share_of_its_oxygens_on_Hf": 0.7}, "Lu": {"effective_coordination_number": 5.19, "oxygen_bond_angstrom": 2.196, "share_of_its_oxygens_on_Si": 0.27, "share_of_its_oxygens_on_Hf": 0.73}}, "Si_O_Si_bridges": 43, "oxygens_on_one_Si": 10, "O_O_bonds": 0}, "structure_from_the_learned_potentials": {"cell_angstrom": [10.5, 10.5, 30.0], "elements": "O Si O Si O O O Si O O Si Si O O Si Si O Si O Si O O O O O O Si O O Si Si O Si O O O O O O O O O Si O Si Si Si Si O O O O O O O O Si Si O O O O Si Si O O Si O O O O Si O O Hf O Hf O O O O O O O Hf Hf O Hf O O O O O O O O O O O Hf O Hf O O O Hf Hf O Hf O Hf O O O O Hf O O O O O Hf Hf Hf O Hf O Hf O O O O O Hf Hf O Hf Hf Hf O Hf O Hf O O O La O O La La O O O Lu La O La La Lu O O O O", "tags": "10011010111001110001011000111001110010000001100101111000100010110011111012112111111111122212211122222221211122212221212122211111222121122221112211111111111111111111", "positions_angstrom": [[6.449, 1.586, 12.561], [8.084, 5.656, 6.905], [2.458, 1.23, 8.102], [2.596, 2.151, 14.62], [4.03, 6.015, 10.199], [4.621, 7.228, 5.81], [2.389, 2.906, 10.247], [8.967, 0.831, 7.49], [3.881, 7.226, 12.452], [5.841, 7.991, 10.726], [2.892, 3.29, 11.754], [7.81, 8.662, 7.107], [7.625, 8.585, 8.74], [9.669, 0.888, 13.863], [3.047, 6.276, 11.466], [6.572, 9.17, 9.886], [8.011, 5.58, 8.534], [2.859, 3.557, 6.072], [8.404, 7.239, 6.578], [10.388, 10.148, 13.041], [5.014, 1.647, 7.548], [2.586, 6.133, 16.612], [2.262, 2.425, 13.0], [6.356, 9.006, 6.475], [0.539, 3.223, 8.27], [4.599, 8.04, 8.274], [6.038, 2.775, 11.5], [8.398, 6.006, 11.043], [6.248, 7.546, 13.37], [5.016, 5.669, 6.224], [3.93, 6.607, 8.7], [7.279, 10.098, 11.051], [1.232, 7.389, 9.505], [2.608, 4.855, 12.099], [9.648, 1.973, 6.541], [4.716, 5.544, 7.802], [10.331, 10.391, 11.399], [10.43, 6.488, 9.258], [6.643, 5.344, 6.14], [5.637, 10.237, 9.063], [2.336, 6.854, 8.458], [2.965, 3.714, 7.684], [6.07, 1.26, 8.695], [6.923, 4.044, 12.006], [5.228, 8.088, 12.281], [10.417, 3.417, 6.751], [4.815, 8.59, 6.744], [2.367, 9.701, 14.792], [9.85, 0.458, 8.784], [9.705, 8.699, 13.406], [7.066, 3.819, 18.334], [3.197, 0.661, 15.014], [1.74, 7.087, 11.015], [3.967, 4.629, 5.477], [7.546, 1.38, 8.048], [0.984, 8.976, 9.349], [6.54, 10.46, 12.475], [3.644, 0.997, 6.959], [3.87, 9.921, 6.529], [9.304, 4.615, 6.52], [4.511, 3.14, 11.9], [1.226, 3.705, 5.769], [8.889, 6.68, 9.675], [8.363, 4.912, 12.239], [8.76, 9.914, 6.702], [3.258, 1.998, 5.713], [10.132, 9.702, 9.937], [5.086, 9.722, 12.448], [6.077, 2.265, 9.982], [8.24, 5.769, 13.631], [3.423, 8.532, 14.96], [2.073, 2.758, 8.636], [6.061, 5.528, 15.958], [3.262, 9.114, 22.701], [4.917, 0.503, 17.082], [8.177, 2.968, 15.119], [1.51, 8.0, 22.986], [8.812, 0.3, 16.708], [3.185, 1.546, 17.996], [1.573, 2.422, 20.895], [10.173, 6.148, 18.363], [8.863, 7.971, 20.844], [6.927, 7.116, 18.326], [5.217, 2.59, 20.813], [3.313, 8.906, 19.84], [3.309, 1.907, 19.973], [8.305, 2.763, 20.876], [10.26, 0.087, 24.089], [8.509, 4.184, 24.515], [5.008, 4.184, 24.523], [3.326, 3.88, 19.336], [8.512, 1.378, 24.464], [1.512, 9.438, 24.513], [10.447, 4.924, 15.792], [6.139, 9.485, 16.56], [9.699, 0.726, 19.718], [10.259, 9.114, 22.7], [8.509, 9.436, 24.515], [5.01, 6.627, 24.466], [3.261, 5.334, 24.091], [10.257, 1.337, 22.504], [3.262, 0.083, 24.092], [1.507, 6.628, 24.458], [8.242, 5.492, 20.365], [1.506, 1.38, 24.462], [10.211, 2.529, 20.186], [10.173, 6.27, 20.328], [10.145, 8.915, 18.427], [6.76, 0.085, 24.091], [3.262, 3.864, 22.7], [8.508, 2.749, 22.989], [1.255, 5.143, 20.602], [6.756, 3.865, 22.702], [3.262, 1.337, 22.509], [5.01, 9.435, 24.518], [6.758, 4.023, 20.182], [6.755, 6.588, 22.509], [5.434, 5.525, 20.384], [6.758, 9.116, 22.699], [4.413, 0.119, 20.424], [10.26, 6.586, 22.505], [8.509, 8.0, 22.989], [6.758, 5.333, 24.093], [3.278, 5.53, 20.444], [3.889, 9.332, 18.002], [7.866, 0.97, 15.174], [4.983, 8.067, 20.896], [6.792, 7.269, 20.273], [1.513, 4.186, 24.515], [3.261, 6.587, 22.508], [5.013, 1.378, 24.468], [5.958, 1.575, 15.658], [8.511, 6.625, 24.459], [6.304, 0.572, 20.39], [8.109, 7.756, 14.07], [10.261, 3.862, 22.7], [5.01, 7.997, 22.99], [1.512, 2.748, 22.988], [10.261, 5.334, 24.088], [1.293, 7.966, 20.82], [10.435, 9.454, 20.282], [0.186, 2.896, 18.353], [5.009, 2.747, 22.992], [6.758, 1.339, 22.508], [9.235, 8.31, 10.276], [1.197, 2.292, 15.448], [2.013, 4.056, 17.167], [1.253, 9.524, 15.981], [8.553, 7.651, 15.979], [0.606, 0.618, 17.481], [0.602, 7.235, 16.512], [7.09, 9.386, 19.76], [7.346, 9.971, 13.789], [3.234, 6.965, 19.157], [7.882, 9.034, 17.689], [5.827, 3.817, 14.714], [6.075, 1.135, 18.541], [4.599, 7.364, 16.661], [8.216, 5.252, 17.08], [10.092, 3.364, 14.351], [3.562, 3.298, 15.193], [1.771, 10.326, 19.79], [9.593, 3.93, 12.386], [1.482, 9.981, 13.436]]}, "structure_after_r2SCAN": {"cell_angstrom": [10.5, 10.5, 30.0], "elements": "O Si O Si O O O Si O O Si Si O O Si Si O Si O Si O O O O O O Si O O Si Si O Si O O O O O O O O O Si O Si Si Si Si O O O O O O O O Si Si O O O O Si Si O O Si O O O O Si O O Hf O Hf O O O O O O O Hf Hf O Hf O O O O O O O O O O O Hf O Hf O O O Hf Hf O Hf O Hf O O O O Hf O O O O O Hf Hf Hf O Hf O Hf O O O O O Hf Hf O Hf Hf Hf O Hf O Hf O O O La O O La La O O O Lu La O La La Lu O O O O", "tags": "10011010111001110001011000111001110010000001100101111000100010110011111012112111111111122212211122222221211122212221212122211111222121122221112211111111111111111111", "positions_angstrom": [[6.572, 1.655, 12.454], [8.084, 5.656, 6.905], [2.458, 1.23, 8.102], [2.77, 2.27, 14.503], [4.064, 6.035, 10.191], [4.621, 7.228, 5.81], [2.419, 2.948, 10.222], [8.967, 0.831, 7.49], [3.932, 7.294, 12.413], [5.879, 8.037, 10.76], [2.946, 3.361, 11.704], [7.81, 8.662, 7.107], [7.625, 8.585, 8.74], [9.956, 0.926, 13.738], [3.092, 6.335, 11.454], [6.583, 9.187, 9.878], [8.011, 5.58, 8.534], [2.859, 3.557, 6.072], [8.404, 7.239, 6.578], [10.625, 10.166, 12.919], [5.014, 1.647, 7.548], [2.778, 6.263, 16.088], [2.25, 2.526, 12.925], [6.356, 9.006, 6.475], [0.539, 3.223, 8.27], [4.599, 8.04, 8.274], [6.078, 2.835, 11.431], [8.327, 6.112, 10.987], [6.312, 7.623, 13.391], [5.016, 5.669, 6.224], [3.93, 6.607, 8.7], [7.355, 10.174, 10.929], [1.232, 7.395, 9.505], [2.664, 4.912, 12.081], [9.648, 1.973, 6.541], [4.716, 5.544, 7.802], [10.386, 10.445, 11.321], [10.43, 6.488, 9.258], [6.643, 5.344, 6.14], [5.637, 10.237, 9.063], [2.336, 6.854, 8.458], [2.965, 3.714, 7.684], [6.07, 1.26, 8.695], [6.95, 4.112, 11.919], [5.272, 8.18, 12.326], [10.417, 3.417, 6.751], [4.815, 8.59, 6.744], [2.675, 9.822, 14.459], [9.85, 0.458, 8.784], [9.994, 8.712, 13.361], [7.258, 3.712, 17.857], [3.446, 0.794, 14.722], [1.761, 7.111, 11.01], [3.967, 4.629, 5.477], [7.546, 1.38, 8.048], [0.984, 8.976, 9.349], [6.672, 10.534, 12.371], [3.644, 0.997, 6.959], [3.87, 9.921, 6.529], [9.304, 4.615, 6.52], [4.554, 3.163, 11.868], [1.226, 3.705, 5.769], [8.884, 6.731, 9.634], [8.407, 4.957, 12.116], [8.76, 9.914, 6.702], [3.258, 1.998, 5.713], [10.143, 9.717, 9.907], [5.206, 9.829, 12.408], [6.063, 2.322, 9.92], [8.358, 5.815, 13.499], [3.806, 8.733, 14.594], [2.073, 2.758, 8.636], [6.333, 5.539, 15.697], [3.536, 8.986, 22.261], [5.139, 0.412, 16.708], [8.45, 3.004, 14.888], [1.784, 7.872, 22.546], [9.05, 0.319, 16.476], [3.417, 1.419, 17.625], [1.834, 2.337, 20.453], [10.677, 6.076, 17.872], [9.136, 7.855, 20.426], [7.218, 7.064, 17.94], [5.5, 2.483, 20.387], [3.582, 8.781, 19.443], [3.575, 1.786, 19.568], [8.52, 2.621, 20.445], [10.535, -0.041, 23.649], [8.783, 4.056, 24.075], [5.282, 4.056, 24.082], [3.612, 3.777, 18.954], [8.786, 1.251, 24.024], [1.786, 9.31, 24.073], [10.686, 4.966, 15.347], [6.404, 9.427, 16.199], [10.092, 0.727, 19.34], [10.534, 8.986, 22.26], [8.783, 9.308, 24.075], [5.284, 6.499, 24.025], [3.536, 5.206, 23.651], [10.531, 1.209, 22.064], [3.536, -0.044, 23.652], [1.781, 6.5, 24.018], [8.586, 5.362, 19.783], [1.78, 1.252, 24.021], [10.458, 2.573, 19.811], [10.512, 6.224, 19.827], [10.382, 8.866, 18.063], [7.034, -0.043, 23.651], [3.537, 3.736, 22.26], [8.782, 2.621, 22.549], [1.531, 5.047, 20.16], [7.03, 3.737, 22.262], [3.536, 1.21, 22.069], [5.285, 9.307, 24.078], [7.03, 3.907, 19.704], [7.029, 6.46, 22.069], [5.738, 5.417, 19.97], [7.032, 8.988, 22.259], [4.685, -0.006, 20.041], [10.534, 6.459, 22.065], [8.783, 7.872, 22.549], [7.033, 5.205, 23.653], [3.611, 5.417, 20.051], [4.16, 9.234, 17.635], [8.137, 1.024, 14.96], [5.257, 7.94, 20.465], [7.087, 7.174, 19.86], [1.787, 4.058, 24.075], [3.535, 6.46, 22.067], [5.288, 1.25, 24.027], [6.196, 1.534, 15.352], [8.786, 6.498, 24.019], [6.556, 0.493, 19.994], [8.268, 7.808, 13.858], [10.535, 3.734, 22.26], [5.284, 7.869, 22.55], [1.786, 2.621, 22.548], [10.535, 5.206, 23.648], [1.564, 7.872, 20.384], [10.718, 9.413, 19.895], [0.297, 2.988, 17.981], [5.283, 2.619, 22.552], [7.033, 1.211, 22.067], [9.246, 8.342, 10.255], [1.4, 2.354, 15.358], [2.099, 4.29, 16.955], [1.568, 9.6, 15.63], [8.775, 7.626, 15.704], [0.864, 0.654, 17.172], [0.821, 7.33, 15.928], [7.382, 9.318, 19.401], [7.61, 10.01, 13.569], [3.506, 6.818, 18.742], [8.138, 9.02, 17.359], [6.031, 3.784, 14.567], [6.3, 1.047, 18.151], [4.884, 7.34, 16.24], [8.548, 5.198, 16.749], [10.355, 3.349, 14.022], [3.738, 3.429, 15.007], [2.069, 10.226, 19.417], [9.642, 3.974, 12.118], [1.759, 10.05, 13.116]]}, "run_times": ["melt and quench of 2 cells with the learned potential PET-MAD, 64 runs (164 atoms): 2,238 to 6,788 s each on 4 vCPUs (AMD EPYC, Intel Xeon).", "r²SCAN relaxation, 128 runs (164 atoms): 142 to 1,430 s each on 16 vCPUs (AMD EPYC, Intel Xeon).", "HSE06 single point, 4 runs (164 atoms): 454 to 847 s each on 16 vCPUs (AMD EPYC, Intel Xeon)."]}